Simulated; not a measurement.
{"formula": "NiPt5", "space_group": "P-62m", "property": "magnetic moments under pressure", "method": {"name": "r²SCAN, from cells of slightly less and more volume with the shape and atoms relaxed, at 0 K", "program": "dft", "known_error": "In our tests of r²SCAN on three strongly magnetic metals, the net moment's fall with pressure was within 12% of the measured one in two of them, but three times too small in YFe₂, and in 29 crystals whose d ln m/d ln V was 1 or more, another meta-GGA found no magnetic order in half, and typically differed by a factor of two in the rest."}, "notes": ["The values leave out spin–orbit coupling.", "The remaining notes are on the crystal's structure and ground state.", "r²SCAN can give a metal moments that are too large, or that the real one lacks, and can choose the wrong order."], "caution": "Some of these results are doubtful; see the notes after them.", "values": {"log_moment_slope_with_log_volume": 0.65, "hydrostatic_bulk_modulus_GPa": 246}, "structure": {"cell": {"a": 4.713, "c": 4.621}, "sites": [["Ni", "1a", 0, 0, 0], ["Pt", "2c", "1/3", "2/3", 0], ["Pt", "3g", 0.3328, 0, 0.5]], "relaxed_in": "r²SCAN", "starting_structure": "a calculated one from the Alexandria database"}, "ground_state": {"method": "r²SCAN", "program": "dft", "energy_above_hull_meV_per_atom": 90, "magnetic_order": "ferromagnetic"}, "notes_on_the_results": {"notes": ["With 2% less and more volume (steps of 0.02 in ln V), and the shape and atoms relaxed, in the same magnetic order, the pressure changes by +5.18 and −4.65 GPa, which is a bulk modulus of 246 GPa. Each 1% of volume changes a by 0.30% and c by 0.40%.", "The integral of the spin density's size, which is 0.54 μB per atom, changes by −1.42% when squeezed and by +1.18% when stretched, so d ln m/d ln V is 0.65. The net moment changes by −0.037 and +0.030 μB per formula unit.", "Its elastic constants didn't settle whether the structure is mechanically stable, and these results are for it with its symmetry kept.", "The remaining notes are on the crystal's structure and ground state.", "Another structure of this formula, one from Alexandria in space group Cmmm, lies 90 meV per atom below the crystal."]}, "run_times": {"this_property": ["r²SCAN relaxation in a fixed cell, 5 runs (6 atoms, 11×11×11 k-mesh, spin-polarised): from 25 s to 36 s (both of those: 3 steps) on 16 vCPUs (Intel Xeon), summing to 2.5 min."]}}